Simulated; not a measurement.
{"formula": "Li2HfF6", "space_group": "P-31m", "property": "point defect", "of": {"defect": "Sc on Hf's site"}, "method": {"name": "r²SCAN supercell at one k-point, searched from several starting structures in PBEsol, relaxed in VASP, given its energies by single points in our DFT code, corrected for its size, and set against HSE06's band edges", "program": "VASP 6.6.1 for the supercells' structures, with our DFT code for their energies, our DFT code for the band edges and the permittivity, and pydefect 0.10.1 for the correction", "known_error": "Twenty-four acceptors' levels were 0.26 eV from measured ones on average, and mostly too deep, and localised holes were up to 0.8 eV too deep; formation energies were 0.5 eV off for Schottky and Frenkel pairs, nearly all in halides, and a like calculation of neutral oxygen vacancies was 0.8 eV off. All those tests but the oxygen vacancies' had VASP's energies for the supercells, and not our DFT code's. The cells weren't relaxed again in our DFT code, which would usually change the energies only slightly. A capture's relaxation and emission peak are more sensitive to that."}, "notes": ["Charges from +1 to −1 were calculated, in a supercell of 72 atoms whose images lie 9.9 Å apart. There, at one mean-value k-point, away from Γ, VASP relaxed ten defect structures with PBEsol, and then, with r²SCAN, the best at each charge that the defect held. A relaxation stops, often at its first step in the second functional, once it is predicted to gain under 4 meV more in the first or 8 meV in the second, and that gain is counted. One that runs out of steps may have up to 50 meV left. The size correction (after Kumagai and Oba) uses a static permittivity of 7.9 to 9.8 by axis.", "Where Sc has a partly filled d or f shell, its levels are less sure, since r²SCAN misplaces such a shell.", "The remaining notes are on the crystal's structure and ground state.", "The gap of a halide in r²SCAN is typically 25 to 35% too narrow, by our tests."], "caution": "Some of these results are doubtful; see the notes after them.", "structure": {"cell": {"a": 4.942, "c": 4.62}, "sites": [["Li", "2c", "1/3", "2/3", 0], ["Hf", "1b", 0, 0, 0.5], ["F", "6k", 0.3293, 0, 0.2442]], "relaxed_in": "r²SCAN", "starting_structure": "a measured one from the Crystallography Open Database"}, "values": {"host_band_gap_eV": 9.9, "stable_charges": [0, -1], "further_charges_may_be_stable": true, "transition_levels": [{"charges": "0/-1", "above_valence_band_eV": 3.29, "below_conduction_band_eV": 6.61, "kind": "hole localised at the defect"}], "formation_energy_with_fermi_level_at_valence_band_top_eV": {"0": 0.6, "-1": 3.89}, "formation_energy_with_fermi_level_in_mid_gap_eV": -1.06, "growth_for_these_energies": {"favours_the_defect": "most", "chemical_potentials_from_elements_at_0_K_eV": {"Sc": -13.78, "Hf": -16.29}, "in_equilibrium_with": ["F₂ gas at 1000 K and 1 bar", "solid Li₄HfF₈ (structure by analogy)", "solid LiScF₄ from the Materials Project"]}, "unpaired_electrons": {"0": 1, "-1": 0}, "capture_of_a_carrier": {"charge_before": 0, "captures": "electron", "zero_phonon_line_eV": 6.61, "relaxation_energy_eV": 2.2, "mean_phonon_energy_meV": 47, "huang_rhys_factor": 46.4, "classical_barrier_to_nonradiative_capture_eV": 2.21, "emission_peak_if_radiative_eV": 4.41, "emission_width_at_300_K_eV": 0.89}}, "ground_state": {"method": "r²SCAN", "program": "our DFT code", "energy_above_hull_meV_per_atom": 0, "magnetic_order": "none"}, "notes_on_the_results": {"notes": ["Aligned by the mean electrostatic potential, HSE06's valence-band top lies 1.06 eV below r²SCAN's, and its conduction-band bottom 0.59 eV above r²SCAN's, whose gap is 8.25 eV with the supercell's settings. These values leave out spin–orbit coupling, which narrows the ground state's gap by 0.08 eV. Unless it is said below, a deep level stays put while those edges move, so its depth changes by that edge's shift.", "The formation energies and levels are from single points in our DFT code with r²SCAN, at the same k-point, on the structures that VASP relaxed: the perfect cell's and the defect's at charges of +1, 0 and −1, and also as the trapped hole distorts it. The elements' energies are our DFT code's too, as the chemical potentials are. The structures, the spins, the orbitals that decide which states count and the relaxation that follows a capture are VASP's. So are r²SCAN's own gap and band edges above, and the energy by which the perfect crystal traps a carrier, which therefore compares only roughly with the energies here.", "At the level (0/−1) the hole is localised on a single F (one with 2 Li and 1 Sc neighbours). Its energy is taken from the orbital that it empties, in the distorted cell with that orbital filled, since r²SCAN would spread it out, and moves with the valence-band top from r²SCAN to HSE06. It isn't known whether the defect can turn positive, since no starting structure put a second hole into the first one's distortion.", "At a charge of −1, it has 6 F at 2.05 Å, where Hf had 6 F at 2.01 Å. At a charge of 0 the defect has the localised hole. 94% of its orbital is on one F. The F's 2 bonds to Li, of 1.91 Å, lengthen by 0.27 Å, and its bond to Sc, of 2.05 Å, lengthens by 0.38 Å.", "At a charge of 0 the defect can capture an electron from the conduction-band bottom, which frees 6.61 eV. The atoms then move, by 3.5 amu^½ Å in mass-weighted distance, and give 2.20 eV to phonons, so the emission peaks at 4.41 eV. Of that relaxation, 0.68 eV is the correction for the cell's size, mostly for the ions' polarisation beyond it. The motion and its forces are only those within the cell. By the forces that set off that motion, the phonons' mean energy is 47 meV, and so the Huang–Rhys factor is 46. That makes the band 0.76 eV wide at half its height in the cold, and 0.89 eV at 300 K. The two states' parabolas cross 2.2 eV up, which is the classical barrier to capture without light. Any error in HSE06's gap passes into these energies. Stiff modes rule the phonons' mean energy, so the Huang–Rhys factor is a lower bound. The electron is taken from its band's edge, though by this method it first traps itself in this crystal, by 1.51 eV, which would lower the zero-phonon line by as much. In our tests in GaN, this method's emission peaks were 0.15 to 0.9 eV too low.", "These further numbers aren't settled. A state at a charge of +1 isn't counted, since this method can't put a further, loosely held hole on the same footing as the trapped first one. If it is counted, then by r²SCAN's own states, at +1, 0 and −1, without the trapped one, (+1/0) lies 0.92 eV above the valence-band top.", "By this method a hole also traps itself in the perfect crystal, by 2.02 eV, so no more than the rest of its depth binds it to the defect.", "F₂ is taken as no richer than at 1000 K and 1 bar, and all else is at 0 K. With the Fermi level less than 6.01 eV below the conduction-band bottom its energy is below zero, so it would form until it had pushed the Fermi level back.", "Only the nearest neighbours are listed, so longer bonds may be left out. HSE06 often makes so wide a gap too narrow, by a few tenths of an eV or, in the widest, by over 2 eV, so levels may lie further from one edge or both than is given, and one just inside the true gap may be missed. The edges' error also passes into the formation energies of charged states, and of those with a shallow or localised carrier.", "The remaining notes are on the crystal's structure and ground state.", "Learned potentials relaxed some other structures of this formula and put them higher, and DFT didn't calculate them, so one may still be lower."]}, "run_times": {"this_property": ["Our DFT code, r²SCAN single point (9 atoms, 5×5×5 k-mesh): 7 s on 4 vCPUs (Intel Xeon).", "Our DFT code, HSE06 single point with band energies (9 atoms, 4×4×4 k-mesh, bands at 2 k-points): 8 s on 16 vCPUs (AMD EPYC).", "Our DFT code, r²SCAN single point with band energies (9 atoms, 252 k-points, bands at 4 k-points): 10 s on 4 vCPUs (Intel Xeon).", "Our DFT code, r²SCAN DFPT Γ-point phonons, permittivity and Born charges with their ground state (9 atoms, 5×5×5 k-mesh, further k-points of its own for the field's response): 13 s on 16 vCPUs (Intel Xeon).", "pydefect, finite-size charge corrections, 18 runs: 2 to 3 s each on 4 vCPUs, summing to 38 s.", "Our DFT code, r²SCAN single point, 5 runs (72 atoms, 1 k-point): from 21 s to 97 s (spin-polarised, charged cell) on 4 vCPUs (Intel Xeon), summing to 4.9 min.", "Our DFT code, r²SCAN single point with band energies (9 atoms, 252 k-points, bands at 18 k-points): 12 s on 4 vCPUs (Intel Xeon).", "Its runs, timed or not, include those on the perfect crystal, and any on an element, but not those behind its hull of competing phases."]}}